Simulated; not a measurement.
{"formula": "La2AuO2", "space_group": "I4/mmm", "property": "relaxed structure and formation energy", "method": {"name": "r²SCAN", "program": "dft", "known_error": "On oxides and halides in our tests, it missed measured formation enthalpies by 0.07 eV per atom and volumes by 1% on average. Its competing phases and elements may have used one too. Put on one zero, their energies agreed within 0.13 meV per atom in nine of ten, but about one magnetic run in fifty ended in another state."}, "notes": ["A learned potential took the relaxation's first steps, and DFT finished it. No distortion of lower symmetry was looked for, except any that an order of spins or orbitals brings, so the crystal may be unstable against one.", "The values with spin–orbit coupling rest on a further run, with no atom moved. All the others leave it out.", "The hull is built from a list of measured and predicted phases of these elements, in the same method. Most of those were relaxed by a learned potential and then loosely by DFT, which in a few left the potential's cell as it was.", "In our tests the cohesive energies of 22 transition metals missed by 0.4 eV per atom on average, and a compound carries its elements' errors in proportion.", "The states at the Fermi level are averaged over about 0.1 eV.", "The formation energy is relative to double hcp La, fcc Au and O₂ molecules.", "Our list of phases has no other structure of this formula, so none was compared."], "structure": {"cell": {"a": 4.081, "c": 12.754}, "sites": [["La", "4e", 0, 0, 0.3454], ["Au", "2a", 0, 0, 0], ["O", "4d", 0, 0.5, 0.25]], "relaxed_in": "r²SCAN", "before_relaxation": {"source": "a calculated one from the Open Quantum Materials Database", "space_group": "I4/mmm", "cell": {"a": 4.072, "c": 12.723}, "sites": [["La", "4e", 0, 0, 0.3456], ["Au", "2a", 0, 0, 0], ["O", "4d", 0, 0.5, 0.25]]}}, "values": {"formation_energy_eV_per_atom": -2.761, "energy_above_hull_meV_per_atom": 0, "cohesive_energy_eV_per_atom": 6.15, "band_gap_eV": 0.0, "states_at_fermi_level_per_eV_per_atom": 0.28, "unenhanced_sommerfeld_coefficient_mJ_per_K2_per_mol_of_atoms": 0.67, "density_g_per_cm3": 7.93, "volume_Å3_per_atom": 21.24, "magnetic_order": "none", "formation_energy_with_spin_orbit_eV_per_atom": -2.755, "band_gap_with_spin_orbit_eV": 0.0, "states_at_fermi_level_with_spin_orbit_per_eV_per_atom": 0.29, "dimensions_of_bonding": 3, "is_polar": false, "nearest_neighbours_Å": {"La–O": 2.38, "La–Au": 3.49}, "neighbours": {"La": "4 O at 2.38 Å, 4 Au at 3.49 Å and 5 La (4 at 3.77 and 1 at 3.94 Å)", "Au": "8 La at 3.49 Å", "O": "4 La at 2.38 Å"}, "lowest_mixture_of_other_formulas": [{"formula": "La2O3", "space_group": "P-3m1", "share_of_atoms": 0.667, "formation_energy_eV_per_atom": -3.683, "structure_is_from": "the Materials Project"}, {"formula": "La3Au4", "space_group": "R-3", "share_of_atoms": 0.233, "formation_energy_eV_per_atom": -0.904, "structure_is_by_analogy": true}, {"formula": "LaAu2", "space_group": "Imma", "share_of_atoms": 0.1, "formation_energy_eV_per_atom": -0.883, "structure_is_from": "the Materials Project"}], "energy_above_that_mixture_meV_per_atom": -6}, "notes_on_the_results": {"notes": ["Through its 4 O, La shares edges with 4 La, and corners with 4 La (La–O–La 118°). That count leaves out Au.", "The relaxed crystal is itself among the listed phases, one from Alexandria.", "No lower state came from starting with parallel or opposed spins."]}, "run_times": {"relaxation_and_ground_state": ["The learned potential PET-MAD, first guess at the structure, which DFT may not use (5 atoms): 12 s on 4 vCPUs (Intel Xeon).", "r²SCAN single point, 8 runs: from 7 s (5 atoms, 288 k-points, light settings) to 16 s (10 atoms, 144 k-points, spin-polarised, light settings) on 4 vCPUs (AMD EPYC), summing to 79 s.", "r²SCAN single point (10 atoms, 144 k-points, spin-polarised, light settings): 7 s on 16 vCPUs (AMD EPYC).", "r²SCAN relaxation (5 atoms, 400 k-points, 6 steps): 15 s on 4 vCPUs (AMD EPYC).", "r²SCAN single point with band energies (5 atoms, 400 k-points, bands at 184 k-points): 12 s on 4 vCPUs (AMD EPYC).", "r²SCAN single point with density of states (5 atoms, 243 k-points, 1,944-point k-mesh for the density of states): 9 s on 4 vCPUs (AMD EPYC).", "r²SCAN+SOC single point with density of states (5 atoms, 243 k-points, 1,944-point k-mesh for the density of states): 11 s on 16 vCPUs (AMD EPYC).", "Together these used 13 vCPU-minutes."]}}